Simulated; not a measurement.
{"property": "how strain changes a hop's barrier", "host": "C54 TiSi2", "formula": "TiSi2", "defect": "Al on a site of Ti paired with a vacancy of Ti", "symbol": "Al_Ti–v_Ti", "method": "Plane-wave PAW DFT, in a supercell of 96 sites with 4×4×4 k-points, Methfessel–Paxton smearing of 0.2 eV and the defect's own symmetry, at 0 K and without vibrations, dispersion or spin–orbit coupling. The starts are the lowest form and the highest saddle of the lowest path for long-range travel that a search with elastic bands had found in r²SCAN, without strain and with an older build. That path keeps the vacancy within 4.9 Å of the guest. PBEsol relaxed the atoms to 0.005 eV/Å without strain, and to 0.01 at each strain of the series. The saddle, to twice those forces, came from a minimum-mode search on 2×2×2 k-points that tested its curvature and order once but not its ends, and was mostly followed by relaxations across that mode and our own Newton steps along it. r²SCAN and RPBE each moved the atoms again, without strain. Each method has its own lattice and elastic constants, and its cutoff's middle is 390 eV in PBEsol, 450 eV in r²SCAN and 390 eV in RPBE. Each relaxed cell was searched for lower electronic states of that symmetry. A strained one starts from the unstrained structure and magnetic order, so another form may come lower under strain. Dipoles come from the stress less the perfect supercell's, averaged over the defect's own symmetry.", "known_error": "This kind missed its check against measurements. The main methods missed five measured migration volumes, all small and four of them in metals, by 93% of their mean size on average, and one in its sign. PBEsol came within 15% on average of ten activation volumes of diffusion in Cu, Ag, Au and Al, but those are mostly the vacancy's formation. Five interstitials' anisotropies at rest in bcc metals came within 4% on average, though four were measured only as one range. No compound or saddle's anisotropy was checked. The k-mesh suits the barrier and the migration volume, in which its error mostly cancels, but is coarse for each state's own relaxation volume and dipole. ", "definitions": "Strain and stress are positive in tension. The conventional cell's a lies along x and its b in the plane of x and y, and tensors are listed as xx, yy, zz, yz, xz and xy. The elastic dipole is minus the formation energy's slope in the strain, with the atoms' chemical potentials fixed. The relaxation volume is that energy's slope in the pressure, where 1 Å³ is 6.24 meV/GPa. It's the crystal's change of volume at a fixed number of sites. An atom's listed neighbours are only its nearest, and may leave out bonds that are over about a tenth longer. So these volumes and the series leave out the new site that a vacancy's atom may take elsewhere, which its formation volume and enthalpy would include. The barrier is the saddle's energy over the lowest form's, which needn't lie beside it, and leaves out the defect's formation. The migration dipole is the saddle's less the mean over the lowest form's orientations, and a positive migration volume means that pressure raises the barrier. Under biaxial strain the crystal is a film on the named plane with a free face, and under uniaxial stress a bar along the named direction with free sides, both by linear elasticity.", "notes": ["In this host the slopes under biaxial strain or uniaxial stress may depend on the k-mesh. In three of eight repeats on a finer k-mesh in non-cubic metals, a single defect's slope under biaxial strain or uniaxial stress moved by 12 to 17%, while its volume held.", "Another form lay within 0.15 eV of the lowest, and could fall below it under strain.", "Another path's top lay within 0.15 eV of this saddle, and could come lower under strain.", "Without strain, one such path runs only within one plane, or any equivalent one, and the search found none as low that spreads further."], "host_crystal": {"space_group": "Fddd", "a_b_c_Å": {"PBEsol": [4.761, 8.179, 8.499], "r²SCAN": [4.779, 8.228, 8.52], "RPBE": [4.836, 8.321, 8.611]}, "volume_per_atom_Å3": {"PBEsol": 13.79, "r²SCAN": 13.96, "RPBE": 14.44}, "bulk_modulus_GPa": {"PBEsol": 151, "r²SCAN": 147, "RPBE": 133}, "elastic_constants_in_PBEsol_GPa": {"C11": 336, "C12": 31, "C13": 87, "C22": 338, "C23": 27, "C33": 428, "C44": 76, "C55": 111, "C66": 124}}, "lowest_form": {"structure_in_PBEsol": {"point_group_within_0.04_Å": "1", "in_words": "One Al has 4 Si at 2.56 to 2.62 Å and 5 Si at 2.78 to 2.85 Å, and lies on a site of Ti, which in the perfect crystal has 10 neighbours at a mean 2.66 Å. A site of Ti, which in the perfect crystal has 10 neighbours at a mean 2.66 Å, is empty, with 4 Si at 2.40 to 2.46 Å and 6 Si at 2.71 to 2.84 Å from its middle.", "nearest_atoms_Å": ["Al 0.60 1.05 1.07", "Si -1.70 -1.70 -3.10", "Si -1.78 -0.47 0.96", "Si 0.51 -0.41 -3.12", "Si 0.51 -1.80 1.00", "Si 1.80 1.72 3.22", "Si -0.62 0.24 3.22", "Si 1.82 0.25 -1.09", "Si -0.64 1.78 -1.12", "Si 1.77 -2.38 -1.09", "Si -2.97 0.30 -1.10", "Si -2.98 -2.41 -1.05", "Si -0.60 -3.81 -1.08", "Si -1.86 2.37 1.08", "Si 3.04 2.39 1.04", "Si 0.59 3.86 1.06", "Si 3.05 -0.40 1.09"]}, "Bader_charges_and_volumes_in_PBEsol": "Al +1.58 e and 7.9 Å³; the perfect host's Si -0.54 e and 15.6 Å³; the perfect host's Ti +1.08 e and 10.2 Å³", "elastic_dipole_eV": {"PBEsol": [-6.1, -0.7, 2.0, 1.0, -0.5, -0.3], "r²SCAN": [-6.8, -0.2, 1.5, 1.0, -0.4, -0.3], "RPBE": [-5.9, -0.4, 1.5, 0.8, -0.4, -0.3]}, "relaxation_volume_Å3": {"PBEsol": -2.0, "r²SCAN": -2.2, "RPBE": -2.2}}, "saddle": {"structure_in_PBEsol": {"point_group_within_0.04_Å": "1", "in_words": "One Al has 8 Si at 2.53 to 2.72 Å, and lies 0.35 Å from a site of Ti, which in the perfect crystal has 10 neighbours at a mean 2.66 Å. One Si has 2 Si at 2.30 to 2.31 Å, 4 Ti at 2.35 to 2.51 Å and 1 Si at 2.58 Å, and lies 0.82 Å from a site of Si, which in the perfect crystal has 10 neighbours at a mean 2.65 Å. One Ti lies between the sites, with 2 Si at 2.34 to 2.35 Å and 2 Si at 2.56 to 2.63 Å. A site of Ti, which in the perfect crystal has 10 neighbours at a mean 2.66 Å, is empty, with 3 Si at 2.36 to 2.44 Å, 6 Si at 2.64 to 2.83 Å and 1 Si at 3.47 Å from its middle. A site of Ti, which in the perfect crystal has 10 neighbours at a mean 2.66 Å, is empty, with 8 Si at 2.36 to 2.81 Å and 2 Si at 3.13 to 3.15 Å from its middle. The host's other largest moves are Si by 0.54 Å.", "nearest_atoms_Å": ["Al 1.19 3.32 1.16", "Si 0.00 -2.52 -1.37", "Ti -0.04 -0.60 -0.02", "Si -0.02 -4.77 -0.88", "Si -1.30 -2.42 -3.27", "Si 1.40 0.71 1.29", "Si -1.09 0.25 -2.92", "Si -0.02 -0.46 3.13", "Si 1.09 1.59 -2.97", "Si -2.29 -1.73 3.20", "Si -1.19 1.52 1.08", "Ti -2.36 -3.18 -1.00", "Ti 1.19 -1.16 -3.10", "Ti 2.39 -3.16 -0.94", "Si 2.48 3.71 3.31", "Si -2.43 -0.48 -0.93", "Si -0.04 3.75 -1.04", "Si 1.23 -3.93 -3.14", "Si 1.21 5.92 1.15", "Si 1.26 -2.51 1.23"]}, "Bader_charges_and_volumes_in_PBEsol": "Al +1.71 e and 6.9 Å³; Si -0.63 e and 15.2 Å³; Ti +1.06 e and 11.8 Å³", "elastic_dipole_eV": {"PBEsol": [-0.6, 10.5, 9.7, 2.3, 8.5, 0.3], "r²SCAN": [-1.5, 13.1, 8.9, 1.9, 7.7, 0.2], "RPBE": [-0.3, 11.7, 8.7, 1.7, 7.5, 0.3]}, "relaxation_volume_Å3": {"PBEsol": 6.8, "r²SCAN": 7.7, "RPBE": 8.1}}, "hop": {"largest_moves_between_its_ends": "Ti by (1.2, 2.1, -2.2) Å", "barrier_eV": {"PBEsol": 4.1, "r²SCAN": 4.05, "RPBE": 3.78}, "migration_dipole_eV": {"PBEsol": [5.5, 11.2, 7.7, 2.3, 8.5, 0.3], "r²SCAN": [5.3, 13.3, 7.4, 1.9, 7.7, 0.2], "RPBE": [5.5, 12.1, 7.2, 1.7, 7.5, 0.3]}, "migration_volume_Å3": {"PBEsol": 8.8, "r²SCAN": 9.9, "RPBE": 10.3}, "slopes_of_the_barrier": {"meV_per_%_of_biaxial_strain": {"(0 0 1)": {"PBEsol": -147, "r²SCAN": -168, "RPBE": -156}}, "meV_per_%_of_strain_under_uniaxial_stress": {"[1 0 0]": {"PBEsol": -32, "r²SCAN": -32, "RPBE": -33}}}, "classical_rates_with_an_assumed_prefactor_of_1e13_per_s": {"at_400_°C": {"log10_of_hops_per_s": {"PBEsol": -17.7, "r²SCAN": -17.3, "RPBE": -15.3}, "factor_at_1_GPa_of_pressure": {"PBEsol": 0.39, "r²SCAN": 0.34, "RPBE": 0.33}, "range_of_the_methods_in_decades": 2.4}}}, "agreement_of_the_methods": "Each of the defect's volumes and slopes has 3 methods. Of the 5 that aren't close to zero, they agree on every sign, and their range is a median 13% of the largest size.", "series_in_PBEsol": {"hydrostatic_pressure": {"volume_change_%": [-1.5, 0.0, 1.5], "pressure_GPa": [2.35, 0.0, -2.19], "lowest_form": {"mean_distance_from_Al_to_its_9_nearest_Si_Å": [2.698, 2.716, 2.734], "mean_distance_from_an_empty_site_of_Ti_to_its_neighbours_Å": [2.603, 2.621, 2.64]}, "saddle": {"mean_distance_from_Al_to_its_8_nearest_Si_Å": [2.609, 2.623, 2.636], "mean_distance_from_an_empty_site_of_Ti_to_its_neighbours_less_any_that_has_left_its_site_Å": [2.7, 2.716, 2.732]}, "barrier_eV": [4.228, 4.104, 3.979]}, "biaxial_strain_on_(0 0 1)": {"strain_%": [-2.0, -1.0, 0.0, 1.0, 2.0], "stress_GPa": [-7.89, -3.73, 0.0, 3.33, 6.28], "volume_change_per_unit_strain": 1.73, "lowest_form": {"mean_distance_from_Al_to_its_9_nearest_Si_Å": [2.673, 2.695, 2.716, 2.739, 2.763], "mean_distance_from_an_empty_site_of_Ti_to_its_neighbours_Å": [2.577, 2.599, 2.621, 2.644, 2.667]}, "saddle": {"mean_distance_from_Al_to_its_8_nearest_Si_Å": [2.611, 2.617, 2.623, 2.627, 2.635], "mean_distance_from_an_empty_site_of_Ti_to_its_neighbours_less_any_that_has_left_its_site_Å": [2.68, 2.698, 2.716, 2.734, 2.753]}, "barrier_eV": [4.331, 4.234, 4.104, 3.942, 3.754]}, "uniaxial_stress_along_[1 0 0]": {"strain_%": [-1.0, 0.0, 1.0], "stress_GPa": [-3.27, 0.0, 3.06], "volume_change_per_unit_strain": 0.73, "lowest_form": {"mean_distance_from_Al_to_its_9_nearest_Si_Å": [2.704, 2.716, 2.729], "mean_distance_from_an_empty_site_of_Ti_to_its_neighbours_Å": [2.612, 2.621, 2.63]}, "saddle": {"mean_distance_from_Al_to_its_8_nearest_Si_Å": [2.616, 2.623, 2.632], "mean_distance_from_an_empty_site_of_Ti_to_its_neighbours_less_any_that_has_left_its_site_Å": [2.707, 2.716, 2.727]}, "barrier_eV": [4.129, 4.104, 4.066]}}, "run_times": ["PBEsol relaxation and search for lower states of the perfect supercell, in the DFT code (96 atoms): 91 s on 32 vCPUs (AMD EPYC).", "PBEsol relaxation and search for lower states, in the DFT code (95 atoms): 225 s on 32 vCPUs (Intel Xeon).", "PBEsol relaxations and searches for lower states under strain of the perfect supercell, in the DFT code, 3 runs (96 atoms): 197 to 378 s each on 32 vCPUs (AMD EPYC).", "PBEsol relaxations and searches for lower states under strain, in the DFT code, 3 runs (95 atoms): 403 to 644 s each on 32 vCPUs (AMD EPYC, Intel Xeon).", "PBEsol saddle search, in the DFT code (95 atoms): 167 s on 32 vCPUs (Intel Xeon).", "PBEsol saddle search and search for lower states, in the DFT code (95 atoms): 357 s on 32 vCPUs (Intel Xeon).", "PBEsol saddle searches and searches for lower states under strain, in the DFT code, 3 runs (95 atoms): 549 to 1,660 s each on 32 vCPUs (Intel Xeon).", "r²SCAN relaxation and search for lower states of the perfect supercell, in the DFT code (96 atoms): 160 s on 32 vCPUs (AMD EPYC).", "r²SCAN relaxation and search for lower states, in the DFT code (95 atoms): 269 s on 32 vCPUs (AMD EPYC).", "r²SCAN saddle search and search for lower states, in the DFT code (95 atoms): 592 s on 32 vCPUs (AMD EPYC).", "RPBE relaxation and search for lower states of the perfect supercell, in the DFT code (96 atoms): 89 s on 32 vCPUs (AMD EPYC).", "RPBE relaxation and search for lower states, in the DFT code (95 atoms): 162 s on 32 vCPUs (AMD EPYC).", "RPBE saddle search and search for lower states, in the DFT code (95 atoms): 506 s on 32 vCPUs (Intel Xeon)."]}